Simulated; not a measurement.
{"formula": "CaGa2Te4", "space_group": "I-4", "property": "band gap under pressure", "method": {"name": "r²SCAN+rVV10, from cells of slightly less and more volume with the shape and atoms relaxed, at 0 K", "program": "dft", "known_error": "In our tests of r²SCAN on nine mostly stiff crystals without moments, the gap's dE/d ln V was on average 1.0 eV from the measured one and its dE/dP 7 meV per GPa, though a soft crystal's error per GPa can be many times that."}, "notes": ["The slopes leave out spin–orbit coupling, which can change them.", "The remaining notes are on the crystal's structure and ground state.", "The gap in r²SCAN+rVV10 is typically 20 to 30% too narrow, by our tests.", "With spin–orbit coupling a gap in r²SCAN+rVV10 is usually too narrow, so it needn't be nearer the real one than the gap without."], "values": {"gap_slope_with_pressure_meV_per_GPa": -64.3, "gap_slope_with_log_volume_eV": 1.28, "least_direct_gap_slope_with_log_volume_eV": 4.43, "hydrostatic_bulk_modulus_GPa": 19.9}, "structure": {"cell": {"a": 7.114, "c": 9.066}, "sites": [["Ca", "2a", 0, 0, 0], ["Ga", "2b", 0, 0, 0.5], ["Ga", "2c", 0, 0.5, 0.25], ["Te", "8g", 0.2121, 0.2216, 0.3434]], "relaxed_in": "r²SCAN+rVV10", "starting_structure": "a calculated one from the Open Quantum Materials Database"}, "ground_state": {"method": "r²SCAN+rVV10", "program": "dft", "energy_above_hull_meV_per_atom": 75, "band_gap_eV": 1.83, "band_gap_with_spin_orbit_eV": 1.6, "magnetic_order": "none"}, "notes_on_the_results": {"notes": ["With 2% less and more volume (steps of 0.02 in ln V), and the shape and atoms relaxed, the pressure changes by +0.43 and −0.36 GPa, which is a bulk modulus of 19.9 GPa. Each 1% of volume changes a by 0.03% and c by 0.94%.", "The r²SCAN+rVV10 gap changes by −27 meV when squeezed and by +24 meV when stretched, so dE/d ln V is 1.28 eV and dE/dP is −64.3 meV per GPa.", "The least direct gap changes by −91 meV when squeezed and by +86 meV when stretched, so its dE/d ln V is 4.43 eV and its dE/dP is −222.0 meV per GPa.", "The remaining notes are on the crystal's structure and ground state.", "Another structure of this formula, one built by analogy with a form of SrGa₂Te₄, in space group Cccm, lies 53 meV per atom below the crystal."]}, "run_times": {"this_property": ["r²SCAN+rVV10 relaxation in a fixed cell, 7 runs (7 atoms, 192 k-points): from 9 s (1 step) to 20 s (4 steps) on 16 vCPUs (Intel Xeon), summing to 99 s.", "r²SCAN+rVV10 single point with band energies, 3 runs (7 atoms, 4×4×4 k-mesh): from 18 s (bands at 29 k-points) to 19 s (bands at 30 k-points) on 4 vCPUs (Intel Xeon), summing to 56 s.", "Together these used 30 vCPU-minutes."]}}